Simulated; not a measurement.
{"property": "core-level binding energies and their shifts (XPS)", "surface": "bare W(110)", "species": "What this step leaves on the surface.", "step": "Dissociative adsorption, on bare W(110): AlMe₃ monomer dissociates at its bond to Me", "equation": "AlMe₃ → AlMe₂* + Me*", "notation": "A star marks what is bound to the surface. Me is methyl. AlMe₃ arrives as a monomer. Such compounds can form dimers or chains, and the energies leave out what it takes to part those.", "molecules": ["AlMe₃, trimethylaluminium (TMA)"], "structure_from": "r²SCAN+rVV10 in our DFT code relaxed it, after a search with a learned potential. In that functional the step's energy is -2.92 eV, where a negative one is downhill. That doesn't show that the step occurs, and the product may have lower forms.", "series": ["Core levels after a step on several surfaces: AlMe₃ monomer dissociates at its bond to Me, changing the surface", "Core levels after a step on bare W(110): MMe₃ dissociates at its bond to Me, changing the central atom M", "Core levels after a step on bare W(110): AlL₃ dissociates at its bond to L, changing the ligand L", "Core levels after a step on bare W(110): a precursor of Al dissociates at its bond to Me, changing the rest of the precursor", "Core levels after a step on bare W(110): AlMe₃ monomer loses one Me after another, the first as it arrives from the gas, changing the number of ligands already lost"], "slab": "The slab was cut from the bulk crystal, with 4 atomic layers. The lowest 2 are held at the bulk's places. Here its cell has 64 W, Al, 3 C and 9 H in all, on 1.13 nm², which makes 0.88 of the added species per nm².", "definition": "A binding energy is the energy that takes one electron out of that atom's core shell, with the other electrons relaxed and the nuclei held, as in the main line of an X-ray photoelectron spectrum (XPS). It counts from the Fermi level. For a shift from a gas, the clean face's work function is added. A shift is this line less the other, so that a positive one is a higher binding energy. Its initial-state part is the change in the depth of the shell's Kohn–Sham level without a hole, and its final-state part is the rest, which is negative where the hole is better screened. Satellites, multiplets and vibrations are left out.", "method": "Plane-wave PAW DFT in VASP 6.6.1, in r²SCAN, RPBE and PBEsol, all on that one structure, with a cutoff of 450 eV, real-space projectors, Gaussian smearing of 0.15 eV, a Γ-centred 3×3 mesh, and the Coulomb kernel cut off across the vacuum. The PAW files are W_sv_GW, Al_GW, C and H. Each energy is the difference of two self-consistent total energies, with and without the hole (ΔSCF). The hole is spherical and has no spin, and the rest of the core is frozen. The runs have no spin. The electron goes to the Fermi level. Our own classical correction, for a charge and its mirror image with the calculated dipole, takes out the repulsion of the hole's periodic images. Charges are Bader's, from critic2, and count the hole's own. They're only a rough guide to a shift, since a hole makes its atom's basin swell, and the border between two atoms of one element moves easily. So a species' gain of Bader electrons overstates what the hole draws from the slab, most of all where its atom is bonded to the surface. A bond here is a distance within about 0.4 Å of the sum of two covalent radii. For H that is 0.3 Å, so a line's fragment may be named without an H that bridges to the surface.", "scale": "The calculation gives only differences, so each functional is made to match one measured line of each element, which no shift depends on: Al 2p3/2 at 72.7 eV from the Fermi level in aluminium (as given by Preobrajenski et al., 2021); C 1s at 290.84 eV in CH4 gas (as given by Wang and Chong, 2025); W 4f7/2 at 31.4 eV from the Fermi level in tungsten (as given by the X-Ray Data Booklet).", "known_errors": "Our lab check was on faces of metals, clean and with atoms or small molecules. r²SCAN missed 19 measured shifts of the substrate's own top atoms by 0.07 eV on average, or 20% of their mean size (RPBE by 0.06 eV and PBEsol by 0.06 eV), and by 0.1 at most, and had the right sign in 15 of the 15 of 0.2 eV or more. It missed 34 binding energies by 0.20 eV on average, or 0.05% (RPBE by 0.26 eV and PBEsol by 0.27 eV), and by 0.7 at most. In a change of those from one species or surface to another it missed by 0.29 eV, or 23% of the changes' mean size. That met our own marks. It had no case like this one, with such a species on this sort of substrate, so these values' errors may be larger. The scale of Al is set in a metallic crystal, and carries over to other materials less well. On such scales r²SCAN's binding energies of gases were off from measurements by -0.1 to +0.1 eV for Sn, -1.2 to -0.3 eV for Ti, -1.1 to -0.3 eV for Cr, +0.3 to +0.4 eV for Fe and +0.2 to +0.9 eV for Co (at most 0.3%), and no other element was tested. A distance between such a line and another element's has that error too, and shifts between like compounds should be surer. On the molecules by which we chose the PAW files, r²SCAN's shifts differed on average from those of all-electron PySCF, whose whole core relaxes, by 0.15 eV for Al (6%; 6 molecules; 0.09 eV in the final-state part alone), 0.05 eV for C (1%; 10 molecules; 0.03 eV in the final-state part alone) and 0.07 eV for W (1%; 4 molecules; 0.03 eV in the final-state part alone). In tests on Al, Cu or Ru, a line moved by 0.02 eV on average and 0.07 at most with the holes twice as far apart, at the same coverage (6 holes, in PBEsol); by 0.01 eV on average and 0.02 at most with a finer k-mesh (6 holes, in PBEsol); by 0.04 eV on average and 0.14 at most with a cutoff of 600 eV and exact projectors (6 holes, in r²SCAN). At the top of a tall species the holes' distance moved one by 0.11 eV. No thicker slab of a metal was tested. No shift of a surface species from a free molecule was checked against measurements, and such a one also has the error of the face's vacuum level. The lines are for this coverage, and include the field of the species in the other cells. In three PBEsol tests outside metals, a quarter of the coverage moved a line by 0.14 to 0.37 eV, or 14 to 27% of the species' change to the vacuum level. A line also depends on its structure: bonds 0.02 Å shorter moved one molecule's Hf 4f by 0.22 eV.", "substrate": {"about": "Its own lines are of a hole in a supercell of 64 atoms of the bulk crystal, at the slab's calculated lattice. The scales' crystals have lattices of their own, so even a pure metal's line can differ a little from the one that sets its scale.", "binding_energy_eV": {"W 4f7/2": {"r²SCAN": 31.39, "RPBE": 31.39, "PBEsol": 31.39}}, "clean_face's_work_function_eV": {"r²SCAN": 4.92, "RPBE": 4.68, "PBEsol": 4.92}, "work_function_with_the_species_in_r²SCAN_eV": 4.35}, "lines": [{"line": "Al 2p3/2", "atom": "Al1", "which_is": "Al in C2H6Al, bonded to 2 C, and to 4 W of the surface", "atoms_like_it_with_itself": 1, "bond_lengths_ang": {"C": [1.96, 2.12], "surface W": [2.7, 2.74, 2.77, 3.19]}, "height_over_the_clean_face's_outermost_heavy_atom_ang": 2.1, "binding_energy_eV": {"r²SCAN": 72.17, "RPBE": 72.25, "PBEsol": 72.26}, "shifts": [{"from": "free AlMe3's Al bonded to 3 C", "eV": {"r²SCAN": -2.26, "RPBE": -2.35, "PBEsol": -2.15}, "initial-state_part_in_r²SCAN_eV": 1.17, "final-state_part_in_r²SCAN_eV": -3.43}], "in_r²SCAN": {"bader_charge_without_and_with_the_hole_e": [1.82, 0.82], "species'_gain_of_bader_electrons_with_the_hole": 1.75, "correction_for_the_hole's_images_already_included_eV": -0.01}}, {"line": "C 1s", "atom": "C2", "which_is": "C in CH3, bonded to 3 H, and to 3 W of the surface", "atoms_like_it_with_itself": 1, "bond_lengths_ang": {"H": [1.12, 1.12, 1.12], "surface W": [2.28, 2.42, 2.42]}, "height_over_the_clean_face's_outermost_heavy_atom_ang": 1.7, "binding_energy_eV": {"r²SCAN": 284.51, "RPBE": 284.58, "PBEsol": 284.63}, "shifts": [{"from": "free AlMe3's C bonded to 3 H and Al", "eV": {"r²SCAN": -0.02, "RPBE": -0.18, "PBEsol": 0.0}, "initial-state_part_in_r²SCAN_eV": 3.2, "final-state_part_in_r²SCAN_eV": -3.22}], "in_r²SCAN": {"bader_charge_without_and_with_the_hole_e": [-0.62, -1.32], "species'_gain_of_bader_electrons_with_the_hole": 0.64, "correction_for_the_hole's_images_already_included_eV": 0.0}}, {"line": "C 1s", "atom": "C3", "which_is": "C in C2H6Al, bonded to 3 H and Al, and to W of the surface", "atoms_like_it_with_itself": 1, "bond_lengths_ang": {"H": [1.09, 1.09, 1.12], "Al": [2.12], "surface W": [2.37]}, "height_over_the_clean_face's_outermost_heavy_atom_ang": 2.6, "binding_energy_eV": {"r²SCAN": 283.42, "RPBE": 283.5, "PBEsol": 283.56}, "shifts": [{"from": "free AlMe3's C bonded to 3 H and Al", "eV": {"r²SCAN": -1.12, "RPBE": -1.25, "PBEsol": -1.07}, "initial-state_part_in_r²SCAN_eV": 2.01, "final-state_part_in_r²SCAN_eV": -3.13}], "in_r²SCAN": {"bader_charge_without_and_with_the_hole_e": [-0.73, -1.39], "species'_gain_of_bader_electrons_with_the_hole": 0.61, "correction_for_the_hole's_images_already_included_eV": -0.02}}, {"line": "C 1s", "atom": "C4", "which_is": "C in C2H6Al, bonded to 3 H and Al", "atoms_like_it_with_itself": 1, "bond_lengths_ang": {"H": [1.09, 1.09, 1.09], "Al": [1.96]}, "height_over_the_clean_face's_outermost_heavy_atom_ang": 3.9, "binding_energy_eV": {"r²SCAN": 283.26, "RPBE": 283.36, "PBEsol": 283.38}, "shifts": [{"from": "free AlMe3's C bonded to 3 H and Al", "eV": {"r²SCAN": -1.28, "RPBE": -1.4, "PBEsol": -1.25}, "initial-state_part_in_r²SCAN_eV": 0.83, "final-state_part_in_r²SCAN_eV": -2.11}], "in_r²SCAN": {"bader_charge_without_and_with_the_hole_e": [-0.73, -1.36], "species'_gain_of_bader_electrons_with_the_hole": 0.69, "correction_for_the_hole's_images_already_included_eV": -0.12}}, {"line": "W 4f7/2", "atom": "W5", "which_is": "surface W bonded to H and 10 W, and to C and Al of the species", "atoms_like_it_with_itself": 1, "bond_lengths_ang": {"H": [2.19], "W": "2.75 to 3.25", "species C": [2.37], "species Al": [2.77]}, "height_over_the_clean_face's_outermost_heavy_atom_ang": 0.2, "binding_energy_eV": {"r²SCAN": 31.47, "RPBE": 31.45, "PBEsol": 31.45}, "shifts": [{"from": "the substrate's own line", "eV": {"r²SCAN": 0.08, "RPBE": 0.06, "PBEsol": 0.06}, "initial-state_part_in_r²SCAN_eV": 0.24, "final-state_part_in_r²SCAN_eV": -0.16}], "in_r²SCAN": {"bader_charge_without_and_with_the_hole_e": [0.21, -0.4], "correction_for_the_hole's_images_already_included_eV": 0.0}}, {"line": "W 4f7/2", "atom": "W6", "which_is": "surface W bonded to H and 10 W, and to C of the species", "atoms_like_it_with_itself": 1, "bond_lengths_ang": {"H": [2.21], "W": "2.67 to 3.21", "species C": [2.42]}, "height_over_the_clean_face's_outermost_heavy_atom_ang": 0.0, "binding_energy_eV": {"r²SCAN": 31.21, "RPBE": 31.22, "PBEsol": 31.23}, "shifts": [{"from": "the substrate's own line", "eV": {"r²SCAN": -0.18, "RPBE": -0.17, "PBEsol": -0.16}, "initial-state_part_in_r²SCAN_eV": -0.01, "final-state_part_in_r²SCAN_eV": -0.17}], "in_r²SCAN": {"bader_charge_without_and_with_the_hole_e": [0.13, -0.45], "correction_for_the_hole's_images_already_included_eV": 0.0}}, {"line": "W 4f7/2", "atom": "W7", "which_is": "surface W bonded to 10 W, and to Al of the species", "atoms_like_it_with_itself": 2, "bond_lengths_ang": {"W": "2.64 to 3.30", "species Al": [2.7]}, "height_over_the_clean_face's_outermost_heavy_atom_ang": 0.0, "binding_energy_eV": {"r²SCAN": 30.9, "RPBE": 30.93, "PBEsol": 30.95}, "shifts": [{"from": "the substrate's own line", "eV": {"r²SCAN": -0.49, "RPBE": -0.46, "PBEsol": -0.45}, "initial-state_part_in_r²SCAN_eV": -0.36, "final-state_part_in_r²SCAN_eV": -0.13}], "in_r²SCAN": {"bader_charge_without_and_with_the_hole_e": [-0.4, -1.01], "correction_for_the_hole's_images_already_included_eV": 0.0}}, {"line": "W 4f7/2", "atom": "W8", "which_is": "surface W bonded to 10 W, and to Al of the species", "atoms_like_it_with_itself": 1, "bond_lengths_ang": {"W": "2.69 to 3.19", "species Al": [3.19]}, "height_over_the_clean_face's_outermost_heavy_atom_ang": 0.0, "binding_energy_eV": {"r²SCAN": 31.24, "RPBE": 31.24, "PBEsol": 31.25}, "shifts": [{"from": "the substrate's own line", "eV": {"r²SCAN": -0.15, "RPBE": -0.15, "PBEsol": -0.14}, "initial-state_part_in_r²SCAN_eV": 0.02, "final-state_part_in_r²SCAN_eV": -0.17}], "in_r²SCAN": {"bader_charge_without_and_with_the_hole_e": [-0.03, -0.62], "correction_for_the_hole's_images_already_included_eV": 0.0}}, {"line": "W 4f7/2", "atom": "W9", "which_is": "surface W bonded to 10 W, and to C of the species", "atoms_like_it_with_itself": 2, "bond_lengths_ang": {"W": "2.68 to 3.20", "species C": [2.28]}, "height_over_the_clean_face's_outermost_heavy_atom_ang": 0.0, "binding_energy_eV": {"r²SCAN": 31.2, "RPBE": 31.21, "PBEsol": 31.22}, "shifts": [{"from": "the substrate's own line", "eV": {"r²SCAN": -0.19, "RPBE": -0.18, "PBEsol": -0.17}, "initial-state_part_in_r²SCAN_eV": -0.08, "final-state_part_in_r²SCAN_eV": -0.11}], "in_r²SCAN": {"bader_charge_without_and_with_the_hole_e": [0.19, -0.39], "range_of_the_like_atoms'_initial-state_shifts_from_this_one_eV": [0.0, 0.12], "correction_for_the_hole's_images_already_included_eV": 0.0}}], "agreement_of_the_functionals": {"shifts_whose_sign_they_agree_on": 7, "shifts_whose_sign_they_disagree_on": 0, "other_shifts_within_0.1_eV_of_zero_in_one_or_more": 2, "their_mean_span": "0.09 eV, or 14% of the shifts' mean size"}, "clean_face's_top_atoms'_binding_energies_in_r²SCAN_eV": ["W bonded to 10 W, 0.0 Å deep: 31.16", "W bonded to 14 W, 2.2 Å deep: 31.40"], "structure": {"about": "In Å, with z along the outward normal. The atoms with lines are numbered, and the rest of the species and the slab's nearest atoms follow.", "cell_ang": [[10.951, 0.0, 0.0], [-3.65, 10.325, 0.0], [0.0, 0.0, 22.0]], "atoms": ["Al1 0.00 0.00 0.00", "C2 4.67 0.51 -0.40", "C3 1.63 -1.27 0.46", "C4 -0.70 0.43 1.78", "W5 1.60 -1.21 -1.91", "W6 4.40 -1.19 -2.09", "W7 0.75 1.44 -2.15", "W8 -2.02 1.34 -2.07", "W9 3.44 1.40 -2.09", "H 0.09 0.76 2.45", "H -1.18 -0.45 2.21", "H -1.44 1.23 1.71", "H 3.87 1.07 0.14", "H 5.63 0.91 0.04", "H 4.63 -0.54 0.00", "H 1.06 -1.97 1.07", "H 2.43 -1.90 0.00", "H 2.18 -0.57 1.10", "W 6.21 1.36 -2.07", "W 1.63 2.68 -4.30", "W 5.28 0.09 -4.27", "W 4.38 2.66 -4.27", "W -0.18 0.08 -4.27", "W 2.55 0.09 -4.26", "W -2.94 0.09 -4.27", "W -0.20 3.96 -2.11", "W 3.43 -2.49 -4.27", "W 2.54 3.95 -2.13", "W 5.28 -3.76 -2.11", "W -1.11 2.67 -4.28", "W 7.14 -1.23 -2.11", "W -2.94 3.93 -2.11", "W -1.15 -1.26 -2.15", "W 2.54 -3.80 -2.13", "W 0.71 -2.50 -4.27", "W 6.18 -2.50 -4.28", "W -3.83 2.66 -4.27", "W 5.27 3.97 -2.11", "W -0.19 -3.81 -2.11"]}, "run_times": ["the ground state of a slab in VASP, in PBEsol and then RPBE and then r²SCAN (77 atoms): 5,053 s on 16 vCPUs (Intel Xeon).", "a core hole of a slab in VASP, in PBEsol and then RPBE and then r²SCAN, 9 runs (77 atoms): 3,712 to 11,814 s each on 16 vCPUs (AMD EPYC, Intel Xeon)."]}